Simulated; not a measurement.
{"material": "amorphous Zn₈₀Si₂₀ oxide", "nominal_atomic_percent": {"O": 54.55, "Si": 9.09, "Zn": 36.36}, "how_its_cells_were_made": "The learned potential PET-MAD-S 1.6 cooled 6 melts of about 99 atoms (starting temperature 3500 to 3900 K) at 77 to 87 K/ps, with its pressure corrected to DFT's, to 45% of their starting temperature, and then to 300 K in a few ps. VASP, in r²SCAN+rVV10 without spin, then relaxed each glass's atoms and volume at 0 K. Springs kept the hot anions from pairing. So fast a quench leaves more disorder than a real glass has, and the composition may really crystallise or unmix.", "cell": "Number 5 of 6. One cell's values scatter about the glass's.", "atoms_in_the_cell": {"O": 54, "Si": 9, "Zn": 36}, "structure": {"method": "A learned potential's quench, last relaxed in r²SCAN+rVV10 by our DFT code.", "cubic_cell_side_angstrom": 10.579, "positions_angstrom": {"O": [[2.5, 2.94, 1.79], [8.51, 7.12, 7.78], [5.09, 4.33, 6.44], [4.9, 4.87, 8.97], [10.47, 2.64, 5.97], [6.95, 10.09, 7.15], [6.15, 8.03, 3.18], [6.26, 4.88, 3.48], [6.39, 6.56, 0.46], [9.27, 6.81, 2.56], [8.72, 1.3, 0.5], [3.61, 8.76, 2.98], [5.67, 7.11, 6.04], [2.93, 8.94, 10.56], [7.19, 2.37, 3.27], [1.65, 6.22, 3.42], [0.32, 8.89, 6.84], [8.44, 4.38, 1.67], [9.07, 0.89, 8.03], [0.38, 9.09, 9.53], [4.3, 0.97, 1.73], [0.52, 9.41, 3.84], [8.69, 0.43, 5.38], [4.56, 2.9, 3.5], [1.06, 0.08, 0.97], [8.2, 8.41, 10.3], [8.15, 5.0, 6.08], [6.11, 9.42, 0.64], [7.66, 3.91, 9.12], [0.39, 3.22, 9.86], [1.58, 1.01, 7.99], [0.01, 5.8, 9.13], [2.59, 1.23, 3.88], [3.42, 9.42, 5.59], [1.02, 7.97, 1.22], [3.92, 6.02, 1.71], [3.93, 10.25, 8.29], [0.58, 5.98, 5.86], [6.21, 1.59, 9.25], [5.78, 3.52, 1.22], [8.47, 9.97, 2.65], [0.27, 5.08, 1.23], [2.12, 4.09, 7.52], [5.6, 10.45, 4.25], [2.96, 7.12, 7.71], [10.49, 1.97, 2.66], [8.48, 8.09, 5.18], [5.75, 8.18, 8.99], [3.47, 2.03, 9.49], [3.85, 1.81, 6.82], [10.18, 4.66, 3.74], [7.25, 2.19, 6.62], [2.02, 3.96, 4.62], [2.29, 5.06, 10.35]], "Si": [[1.34, 9.23, 0.25], [9.61, 5.26, 2.31], [0.68, 4.8, 10.23], [3.18, 1.1, 8.17], [5.99, 3.4, 2.86], [6.61, 8.07, 10.39], [0.99, 5.2, 4.5], [3.45, 1.97, 2.7], [7.98, 0.74, 6.81]], "Zn": [[5.03, 1.87, 0.17], [8.22, 5.31, 8.07], [8.19, 2.03, 9.43], [4.41, 0.57, 5.5], [0.09, 10.35, 8.1], [5.67, 6.41, 2.47], [2.38, 4.86, 2.02], [3.2, 3.87, 9.08], [7.14, 4.64, 0.24], [9.87, 9.46, 5.35], [9.35, 6.61, 5.97], [7.36, 0.47, 3.91], [5.97, 3.18, 7.87], [5.13, 9.78, 2.32], [3.75, 8.4, 8.95], [0.69, 2.75, 7.7], [2.39, 9.83, 3.93], [0.92, 2.04, 0.83], [8.02, 8.15, 3.3], [6.37, 5.36, 5.35], [8.72, 3.23, 5.78], [4.93, 8.43, 4.69], [2.97, 7.69, 1.6], [10.31, 0.03, 2.5], [2.14, 8.59, 6.63], [4.63, 6.07, 7.38], [5.84, 10.33, 8.73], [4.53, 5.58, 0.02], [8.06, 10.14, 0.74], [8.72, 2.43, 2.04], [0.84, 2.3, 4.33], [3.36, 3.6, 5.99], [0.4, 7.7, 2.99], [1.43, 5.9, 7.66], [9.68, 7.69, 9.21], [7.16, 8.18, 6.74]]}}, "density": {"method": "The volume that VASP's r²SCAN+rVV10 gave after the learned potential's quench.", "known_error": "It was 4% from the measured density (root mean square) in 45 oxide glasses and dense films.", "g_per_cm3": 4.87}, "thermal_conductivity": {"method": "Calculated by the harmonic theory of Allen and Feldman, in r²SCAN+rVV10 without spin, by our plane-wave PAW DFT code. That relaxed the cell's atoms again at its volume, to 0.003 eV/Å, and found its force constants by perturbation theory, at 500 eV and Γ. They were interpolated to 4×4×4 wavevectors, with the long-ranged forces of the Born charges. A mode's diffusivity sums its couplings to the others by the heat flux, and we gave that sum's delta function a Gaussian's standard deviation of 1.1 meV, which is four spacings of the lower half of the modes. The modes have Bose–Einstein statistics, and the structure is frozen at every temperature. Anharmonicity, the long free paths of sound waves, any electrons' heat and a film's interfaces are left out.", "known_error": "It usually reads low, and it failed its check on films. For about 55 bulk oxide glasses at room temperature, it gave a median 0.8 of the measured value, and 0.65 to 1.1 for eight in ten. About a quarter of those were measured as diffusivities, which we multiplied by our own heat capacities. For 19 oxide and nitride films the median was 0.8 too, but that range was 0.5 to 1.6, and it predicted the changes between one laboratory's films no better than assuming none. In–Zn and In–Ga–Zn oxides read 0.45 to 0.75, and no oxide of Hf or Zr could be checked. Other temperatures are nearly unchecked, and the cold values can be much lower still, as Si₃N₄'s was at 100 K.", "at_300_k_w_per_m_k": 0.668, "along_x_y_and_z_at_300_k_w_per_m_k": [0.657, 0.709, 0.64], "by_temperature_w_per_m_k": {"100 K": 0.426, "150 K": 0.529, "200 K": 0.594, "250 K": 0.638, "300 K": 0.668, "400 K": 0.707, "500 K": 0.73, "600 K": 0.743}}, "dielectric_response": {"method": "Perturbation theory in r²SCAN+rVV10 by our DFT code, on a shifted 2×2×2 mesh, with the ions' part from the harmonic modes at Γ. One soft mode can dominate that part in a cell.", "known_error": "These weren't themselves checked against measurements. In 356 oxide cells both constants were a median 2% above those of a method in VASP, whose static constant erred by about 25% against measured oxides. That one was 1.6 to 1.8 times too high for five of nine films with much La or Zr, and only 0.4 to 0.6 of the four highest measured constants, those of Nb₂O₅, SrTa₂O₆, LaLuO₃ and a bismuth borate.", "electronic_dielectric_constant": 3.56, "static_dielectric_constant": 11.0, "mean_born_charges_e": {"O": -1.91, "Si": 3.18, "Zn": 2.07}}, "run_times": ["r²SCAN+rVV10 relaxation, perturbation theory with a field and Allen–Feldman sums in our DFT code (99 atoms): 604 s on 16 vCPUs (AMD EPYC)."]}